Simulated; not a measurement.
{"material": "amorphous SiO₂/largely crystalline HfO₂ with an oxide layer of 75% Ga and 25% La", "family": "dipole layers between amorphous silica and largely crystalline hafnia", "design": {"dopant": "Ga", "codopant": "La", "share": 25}, "added_cations_1e14_per_cm2": {"Ga": 5.44, "La": 1.81}, "method": "Learned potentials made this structure. NEP89 quenched the two films, and PET-MAD relaxed them, and then, with every mass set to 25 u, melted the middle of the stack at 5000 K, held it at 3200 K for 4.5 ps, cooled it to 1400 K in 9 ps and then to 100 K, and relaxed it. r²SCAN at 500 eV (PAW, Γ point, dipole correction) then relaxed it for up to 12 steps, towards 0.12 eV/Å. Atoms tagged 0 stayed where the potentials put them, and those tagged 2 moved as one body. The undoped stacks' and crystalline oxides' values were calculated beforehand in the DFT code, with the same PAW files. A threshold shift is the vacuum step of a blank, which is the same stack with a layer of HfO₂, less this stack's.", "check_against_measurements": "This method missed its check: for six elements, differences between mean shifts were 0.32 V off, where 0.25 was allowed and predicting no change gives 0.44. That supports a large change's direction, and not its size. The other quantities are unchecked. No measured shift was compared for Ga.", "limits": "There is no silicon channel, gate metal or fixed charge, and the layer was put at the interface by hand. The potentials have no explicit long-range electrostatics. PET-MAD's energies favour large dipoles more than r²SCAN's do, so it probably exaggerates differences between layers. The slab's free faces can set its gap. The melt's height is fixed by an assumed volume for each oxide, which the added thickness mostly repeats.", "note": "This is one small glass. Its step scatters from glass to glass by 0.6 to 1.2 V, depending on the layer, so only the mean of many is a prediction. A state's shares are as the DFT code divides it among the atoms, and another division would give other shares.", "zero_of_the_shifts": "The blank only adds HfO₂ to HfO₂, which should shift nothing, yet its vacuum step lies 0.26 ± 0.05 V from that of the stack with no layer, for an unknown cause. So the zero of these shifts is unsure by about that much, and those from the blank were mostly more negative than the measured ones. This layer's mean shift is negative from the blank and positive from the stack with no layer, so the calculation doesn't show which way it moves a threshold.", "threshold_shift_of_all_cells_V": {"mean": -0.151, "standard_error": 0.07, "cells": 128, "mean_from_the_stack_with_no_layer": 0.114}, "r2SCAN": {"vacuum_step_hafnia_less_silica_eV": -1.491, "slab_gap_eV": 4.19, "highest_filled_state_shares": {"O": 0.94, "Si": 0.0, "Hf": 0.01, "La": 0.0, "Ga": 0.05}, "lowest_empty_state_shares": {"O": 0.37, "Si": 0.01, "Hf": 0.21, "La": 0.36, "Ga": 0.05}, "threshold_shift_V": -0.334, "largest_force_left_eV_per_angstrom": 0.104, "dopants": {"Ga": {"effective_coordination_number": 3.9, "oxygen_bond_angstrom": 1.859, "share_of_its_oxygens_on_Si": 0.11, "share_of_its_oxygens_on_Hf": 0.72}, "La": {"effective_coordination_number": 5.23, "oxygen_bond_angstrom": 2.46, "share_of_its_oxygens_on_Si": 0.23, "share_of_its_oxygens_on_Hf": 0.62}}, "Si_O_Si_bridges": 45, "oxygens_on_one_Si": 6, "O_O_bonds": 0}, "structure_from_the_learned_potentials": {"cell_angstrom": [10.5, 10.5, 29.0], "elements": "O Si O O O O O O Si Si O O O Si O O O Si O O Si O O O Si Si O Si Si Si Si O O O O O O Si Si O Si O Si O O O O O Si Si O O O Si O O O Si O O Si O Si O O Si Si O O O O O Hf O O O Hf O O O O O O O O O Hf O Hf O O O O O O O Hf O O O O O Hf O Hf O O O Hf O Hf Hf Hf O O O Hf O Hf Hf O O O Hf Hf O Hf O Hf O O Hf O O O Hf O Hf Hf Hf O Hf O O O O O O La O Ga Ga O O La Ga O Ga O O O Ga Ga O", "tags": "11000011000111110101000110110001100010001001010111000100100101010110100021211122221122221212212211122111121222221212111121122122212211111212211111111111111111111111", "positions_angstrom": [[1.854, 5.416, 13.405], [0.758, 1.15, 9.4], [7.84, 9.416, 5.77], [8.157, 5.403, 7.56], [1.144, 0.239, 6.017], [3.814, 4.537, 5.758], [6.145, 9.141, 10.503], [6.585, 1.046, 9.885], [5.002, 1.686, 6.293], [2.759, 5.348, 6.72], [5.724, 2.92, 5.547], [3.288, 1.546, 11.515], [4.165, 0.061, 9.453], [3.201, 0.094, 10.753], [7.114, 5.395, 11.848], [6.204, 10.041, 13.016], [7.448, 3.324, 9.068], [8.713, 5.169, 11.47], [1.737, 1.59, 8.139], [9.282, 1.079, 12.269], [8.158, 5.497, 5.932], [0.932, 2.723, 5.819], [3.029, 6.828, 6.139], [9.092, 5.132, 9.892], [0.238, 7.515, 11.515], [9.995, 9.21, 8.823], [10.075, 8.429, 10.284], [2.557, 5.541, 11.952], [6.322, 9.556, 6.336], [4.019, 7.942, 6.754], [8.679, 4.283, 8.61], [5.437, 5.893, 10.035], [9.563, 6.465, 11.961], [1.177, 5.092, 6.619], [6.14, 9.698, 7.954], [0.122, 8.522, 5.774], [0.896, 2.583, 12.899], [4.744, 5.787, 8.616], [5.435, 4.437, 6.001], [9.903, 0.354, 8.872], [5.66, 6.142, 11.621], [5.652, 0.36, 5.676], [0.051, 3.935, 6.397], [5.789, 7.574, 12.324], [9.838, 3.474, 7.792], [5.027, 3.136, 10.273], [8.956, 8.503, 7.81], [1.653, 0.071, 10.293], [10.121, 2.398, 11.917], [6.112, 2.44, 9.229], [4.578, 7.365, 8.191], [5.369, 8.294, 5.922], [9.338, 4.465, 5.443], [5.434, 9.118, 11.988], [8.583, 6.984, 5.532], [2.973, 9.179, 6.664], [2.669, 4.156, 11.07], [1.333, 9.26, 6.621], [5.412, 1.902, 7.838], [1.649, 6.699, 11.189], [9.041, 8.372, 6.188], [4.179, 5.767, 12.223], [1.845, 1.586, 6.519], [3.821, 9.451, 11.744], [5.596, 4.886, 7.563], [3.855, 3.077, 11.415], [5.767, 10.231, 9.399], [3.397, 1.702, 6.11], [0.233, 2.328, 10.367], [3.217, 5.222, 8.303], [0.969, 8.95, 8.178], [6.674, 5.241, 5.303], [6.462, 7.772, 23.271], [9.532, 0.565, 17.954], [10.419, 6.033, 23.644], [9.366, 6.09, 20.015], [8.35, 2.554, 18.22], [6.252, 9.232, 19.298], [2.36, 9.53, 23.692], [5.165, 9.521, 23.641], [2.679, 4.274, 21.868], [10.46, 4.285, 21.681], [6.925, 1.121, 18.612], [6.853, 3.917, 18.599], [2.361, 6.024, 23.686], [7.935, 0.775, 21.88], [6.461, 0.772, 23.268], [7.607, 9.526, 23.697], [2.772, 2.194, 17.226], [10.466, 0.776, 21.684], [3.49, 3.933, 18.153], [10.411, 2.537, 23.635], [2.685, 0.774, 21.876], [7.883, 7.329, 14.261], [5.216, 7.766, 21.683], [7.938, 7.779, 21.887], [2.432, 1.991, 13.935], [1.118, 7.118, 18.36], [9.173, 9.643, 20.065], [5.208, 4.271, 21.675], [2.355, 2.528, 23.686], [1.719, 8.008, 15.602], [5.102, 0.615, 19.5], [1.14, 9.485, 19.312], [7.97, 5.785, 18.461], [10.468, 7.79, 21.692], [1.334, 2.308, 18.796], [7.932, 4.28, 21.875], [3.799, 6.023, 22.158], [7.602, 2.526, 23.686], [9.05, 6.029, 22.171], [1.211, 4.278, 23.264], [10.235, 7.914, 19.585], [5.214, 0.768, 21.68], [3.894, 9.549, 20.108], [5.164, 6.017, 23.636], [4.829, 7.772, 19.512], [8.712, 7.834, 18.205], [7.882, 9.774, 18.324], [2.036, 5.976, 15.278], [5.16, 2.524, 23.633], [9.148, 2.328, 16.308], [10.068, 10.073, 14.974], [1.217, 7.779, 23.274], [1.212, 0.778, 23.269], [3.877, 8.077, 17.805], [3.801, 9.525, 22.163], [7.607, 6.022, 23.695], [9.045, 2.53, 22.161], [3.753, 5.968, 20.028], [10.417, 9.537, 23.655], [3.796, 2.525, 22.157], [4.434, 2.49, 20.1], [1.61, 0.174, 16.954], [6.198, 6.251, 19.298], [2.102, 8.799, 17.571], [1.281, 4.733, 16.644], [6.457, 4.273, 23.263], [0.251, 0.805, 19.586], [9.054, 9.529, 22.175], [2.686, 7.777, 21.879], [4.97, 4.348, 19.443], [9.275, 2.304, 19.967], [7.344, 6.191, 16.588], [3.878, 5.577, 15.326], [6.527, 4.25, 14.553], [9.41, 4.366, 17.923], [4.033, 0.878, 17.896], [8.467, 9.727, 13.18], [2.346, 0.087, 14.006], [7.477, 7.872, 15.9], [1.132, 9.291, 14.311], [4.101, 3.205, 13.04], [9.582, 5.054, 14.886], [1.22, 4.729, 19.084], [7.821, 5.467, 14.782], [7.348, 9.529, 16.427], [4.767, 4.099, 14.686], [3.716, 2.714, 15.474], [9.196, 3.753, 12.053], [1.161, 2.299, 15.637], [10.218, 3.838, 16.031], [10.458, 0.883, 16.199], [0.388, 8.518, 12.788]]}, "structure_after_r2SCAN": {"cell_angstrom": [10.5, 10.5, 29.0], "elements": "O Si O O O O O O Si Si O O O Si O O O Si O O Si O O O Si Si O Si Si Si Si O O O O O O Si Si O Si O Si O O O O O Si Si O O O Si O O O Si O O Si O Si O O Si Si O O O O O Hf O O O Hf O O O O O O O O O Hf O Hf O O O O O O O Hf O O O O O Hf O Hf O O O Hf O Hf Hf Hf O O O Hf O Hf Hf O O O Hf Hf O Hf O Hf O O Hf O O O Hf O Hf Hf Hf O Hf O O O O O O La O Ga Ga O O La Ga O Ga O O O Ga Ga O", "tags": "11000011000111110101000110110001100010001001010111000100100101010110100021211122221122221212212211122111121222221212111121122122212211111212211111111111111111111111", "positions_angstrom": [[1.88, 5.395, 13.355], [0.765, 1.141, 9.398], [7.84, 9.416, 5.77], [8.157, 5.403, 7.56], [1.144, 0.239, 6.017], [3.814, 4.537, 5.758], [6.135, 9.099, 10.485], [6.586, 1.024, 9.875], [5.002, 1.686, 6.293], [2.759, 5.348, 6.72], [5.724, 2.92, 5.547], [3.302, 1.523, 11.492], [4.162, 0.033, 9.446], [3.204, 0.064, 10.747], [7.148, 5.391, 11.832], [6.231, 10.004, 12.988], [7.448, 3.324, 9.068], [8.742, 5.147, 11.461], [1.737, 1.59, 8.139], [9.315, 1.059, 12.235], [8.158, 5.497, 5.932], [0.932, 2.723, 5.819], [3.029, 6.828, 6.139], [9.118, 5.116, 9.887], [0.262, 7.485, 11.479], [9.995, 9.21, 8.823], [10.074, 8.41, 10.271], [2.571, 5.514, 11.895], [6.322, 9.556, 6.336], [4.019, 7.942, 6.754], [8.679, 4.283, 8.61], [5.476, 5.884, 10.015], [9.606, 6.432, 11.945], [1.177, 5.092, 6.619], [6.14, 9.698, 7.954], [0.122, 8.522, 5.774], [0.93, 2.556, 12.862], [4.744, 5.787, 8.616], [5.435, 4.437, 6.001], [9.903, 0.354, 8.872], [5.683, 6.115, 11.604], [5.652, 0.36, 5.676], [0.051, 3.935, 6.397], [5.783, 7.538, 12.329], [9.838, 3.474, 7.792], [5.036, 3.123, 10.244], [8.956, 8.503, 7.81], [1.652, 0.056, 10.292], [10.144, 2.385, 11.896], [6.123, 2.424, 9.22], [4.578, 7.365, 8.191], [5.369, 8.294, 5.922], [9.338, 4.465, 5.443], [5.443, 9.078, 11.977], [8.583, 6.984, 5.532], [2.973, 9.179, 6.664], [2.672, 4.126, 11.022], [1.333, 9.26, 6.621], [5.412, 1.902, 7.838], [1.67, 6.673, 11.128], [9.041, 8.372, 6.188], [4.188, 5.73, 12.164], [1.845, 1.586, 6.519], [3.832, 9.424, 11.736], [5.596, 4.886, 7.563], [3.864, 3.058, 11.373], [5.762, 10.209, 9.4], [3.397, 1.702, 6.11], [0.244, 2.33, 10.348], [3.217, 5.222, 8.303], [0.969, 8.95, 8.178], [6.674, 5.241, 5.303], [6.551, 7.691, 23.17], [9.604, 0.502, 17.866], [10.507, 5.952, 23.544], [9.439, 6.024, 19.918], [8.425, 2.474, 18.132], [6.333, 9.135, 19.176], [2.449, 9.448, 23.591], [5.254, 9.44, 23.54], [2.768, 4.193, 21.767], [10.548, 4.204, 21.58], [7.009, 1.035, 18.533], [6.934, 3.839, 18.503], [2.45, 5.943, 23.585], [8.023, 0.694, 21.779], [6.549, 0.691, 23.167], [7.695, 9.445, 23.597], [2.855, 2.098, 17.14], [10.554, 0.695, 21.584], [3.565, 3.836, 18.085], [10.5, 2.456, 23.534], [2.773, 0.693, 21.776], [7.968, 7.276, 14.186], [5.304, 7.685, 21.582], [8.026, 7.698, 21.786], [2.477, 1.941, 13.865], [1.212, 7.051, 18.267], [9.241, 9.56, 19.962], [5.297, 4.19, 21.574], [2.443, 2.447, 23.586], [1.805, 7.97, 15.546], [5.19, 0.532, 19.402], [1.21, 9.411, 19.237], [8.05, 5.699, 18.365], [10.556, 7.709, 21.591], [1.404, 2.238, 18.71], [8.02, 4.199, 21.774], [3.888, 5.942, 22.057], [7.691, 2.445, 23.585], [9.138, 5.948, 22.07], [1.3, 4.197, 23.164], [10.312, 7.839, 19.478], [5.303, 0.687, 21.579], [3.98, 9.464, 20.004], [5.253, 5.936, 23.536], [4.918, 7.68, 19.415], [8.812, 7.757, 18.08], [7.957, 9.701, 18.222], [2.108, 5.936, 15.222], [5.248, 2.443, 23.533], [9.216, 2.265, 16.223], [10.138, 10.006, 14.928], [1.306, 7.698, 23.174], [1.3, 0.697, 23.168], [3.957, 7.978, 17.714], [3.889, 9.444, 22.062], [7.696, 5.941, 23.595], [9.133, 2.448, 22.06], [3.829, 5.882, 19.933], [10.505, 9.456, 23.555], [3.884, 2.444, 22.056], [4.524, 2.402, 20.002], [1.682, 0.121, 16.901], [6.283, 6.161, 19.214], [2.201, 8.741, 17.509], [1.35, 4.671, 16.554], [6.546, 4.192, 23.162], [0.329, 0.732, 19.49], [9.142, 9.448, 22.074], [2.774, 7.696, 21.779], [5.058, 4.264, 19.349], [9.352, 2.228, 19.874], [7.413, 6.114, 16.503], [3.937, 5.505, 15.262], [6.568, 4.216, 14.433], [9.486, 4.293, 17.839], [4.121, 0.78, 17.801], [8.496, 9.714, 13.157], [2.394, 0.045, 13.938], [7.606, 7.797, 15.841], [1.195, 9.237, 14.254], [4.133, 3.192, 12.984], [9.63, 4.988, 14.815], [1.328, 4.658, 18.998], [7.881, 5.41, 14.682], [7.446, 9.465, 16.326], [4.818, 4.024, 14.618], [3.803, 2.617, 15.404], [9.203, 3.724, 12.046], [1.236, 2.239, 15.573], [10.282, 3.781, 15.955], [10.533, 0.828, 16.134], [0.445, 8.487, 12.738]]}, "run_times": ["melt and quench of 2 cells with the learned potential PET-MAD, 64 runs (164 atoms): 2,254 to 5,695 s each on 4 vCPUs (AMD EPYC, Intel Xeon).", "r²SCAN relaxation, 128 runs (164 atoms): 129 to 1,368 s each on 16 vCPUs (AMD EPYC, Intel Xeon).", "HSE06 single point, 4 runs (164 atoms): 398 to 776 s each on 16 vCPUs (AMD EPYC)."]}